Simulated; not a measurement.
{"formula": "Fe2Pd6Sb", "space_group": "Fmmm", "property": "plasma frequency and Fermi velocity", "method": {"name": "r²SCAN", "program": "The DFT code and BoltzTraP2 26.3.1", "known_error": "In our tests on 28 metals, its plasma frequencies missed the measured ones by 13% in the median and were mostly too high, most of all in the magnets Fe and FeSn, at 1.7 and 2.6 times the measured."}, "notes": ["BoltzTraP2 interpolated the bands from 949 irreducible k-points. The sums over the Fermi surface are at 300 K, without spin–orbit coupling. The plasma frequency is Drude's, unscreened. All electrons are taken to have one mean free path λ, which isn't calculated. Correlations that make electrons heavier are left out.", "These are the figures of the magnetic order that is given, and can change much with that order.", "The remaining notes are on the crystal's structure and ground state.", "r²SCAN puts the magnetic metals Cr, Fe and Co too low in energy beside many of their compounds, so one that has been made can seem unstable, most of all where that element is among its competing phases.", "r²SCAN can give a metal moments that are too large, or that the real one lacks, and can choose the wrong order."], "caution": "The crystal's structure or ground state is in some doubt; see the notes after the results.", "structure": {"cell": {"a": 4.493, "b": 8.994, "c": 13.531}, "sites": [["Fe", "8i", 0, 0, 0.331], ["Pd", "8h", 0, 0.3422, 0], ["Pd", "16m", 0, 0.1554, 0.1717], ["Sb", "4a", 0, 0, 0]], "relaxed_in": "r²SCAN", "starting_structure": "a calculated one from the Alexandria database"}, "values": {"plasma_frequency_eV": 3.42, "rms_fermi_velocity_1e5_m_per_s": 4.32, "resistivity_times_mean_free_path_1e-16_ohm_m2": 19.2, "lowest_plasma_frequency_eV": 2.3, "highest_plasma_frequency_eV": 4.26, "resistivity_times_mean_free_path_along_best_axis_1e-16_ohm_m2": 12.5, "resistivity_times_mean_free_path_along_worst_axis_1e-16_ohm_m2": 40.2}, "ground_state": {"method": "r²SCAN", "program": "dft", "energy_above_hull_meV_per_atom": 47, "magnetic_order": "antiferromagnetic"}, "notes_on_the_results": {"notes": ["The plasma frequency is 4.26 eV along a, 3.42 along b and 2.30 along c, with a root mean square of 3.42. On their own k-mesh, these sums have 0.36 states per eV and atom at the Fermi level.", "The resistivity times λ is 12.5 × 10⁻¹⁶ Ω m² along a, 19.6 along b and 40.2 along c, with a harmonic mean of 19.2.", "The remaining notes are on the crystal's structure and ground state.", "The crystal's relaxation moved far from the starting structure."]}, "run_times": {"this_property": ["r²SCAN single point with band energies, 14 runs (18 atoms, 324 k-points, spin-polarised): from 35 s (bands at 68 k-points) to 2.5 min (bands at 237 k-points) on 16 vCPUs, summing to 17 min.", "BoltzTraP2, band interpolation and Boltzmann transport, 4 runs (18 atoms): from 3 s (16 bands, 68 irreducible k-points) to 10 s (18 bands, 949 irreducible k-points) on 4 vCPUs (Intel Xeon), summing to 24 s.", "Together these used 4.6 vCPU-hours."]}}